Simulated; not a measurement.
{"formula": "Ba6AgIn5", "space_group": "Cmmm", "property": "electric field gradients and quadrupole couplings", "method": {"name": "r²SCAN", "program": "dft", "known_error": "In our tests on 74 crystals, 83 quadrupole couplings of various elements lay typically 10% from the measured ones, and within 25% four times in five, though small ones can be far off."}, "notes": ["Spin–orbit coupling is left out, which can move the gradients at and beside In. In our tests it moved some heavy elements' by next to nothing, and Bi's in Bi₂Se₃ by over half."], "caution": "Some of these results are doubtful; see the notes after them.", "values": {"sites": null}, "structure": {"cell": {"a": 5.926, "b": 17.963, "c": 8.57}, "sites": [["Ba", "4k", 0, 0, 0.2439], ["Ba", "8n", 0, 0.3388, 0.25], ["Ag", "2b", 0.5, 0, 0], ["In", "2c", 0.5, 0, 0.5], ["In", "4i", 0, 0.1798, 0], ["In", "4j", 0, 0.1692, 0.5]], "relaxed_in": "r²SCAN", "starting_structure": "a calculated one from the Alexandria database"}, "ground_state": {"method": "r²SCAN", "program": "dft", "energy_above_hull_meV_per_atom": 54, "magnetic_order": "none"}, "notes_on_the_results": {"notes": ["The gradients are for atoms at rest. Vzz is the tensor's principal value of largest size, in 10²¹ V/m², and η its asymmetry. C_Q is the size of eQVzz/h, for ¹¹⁵In, which has spin 9/2 and Q = +772 mb (Stone, IAEA, INDC(NDS)-0833, 2021). A site's number counts its element's sites in the structure's order. None is given as a value, since a gradient at In didn't settle.", "At In1, Vzz = −7.62 along c and η = 0.04, so ¹¹⁵In has C_Q = 142 MHz and its highest NQR line at 23.7 MHz. A coarser mesh of k-points changes it by 6%.", "At In2, Vzz = −2.87 along b and η = 0.35, so ¹¹⁵In has C_Q = 53.6 MHz and its highest NQR line at 8.85 MHz.", "The gradient at In3 didn't settle, since its Vzz of about +0.45 changes by 0.55 on a coarser mesh of k-points.", "By Löwdin's projections, In1's p orbital along the axis of Vzz holds 0.80 electrons, and the two across it 0.66 each on average; In2's p orbital along the axis of Vzz holds 0.73 electrons, and the two across it 0.66 each on average. These counts move charge from anions to cations, so they compare only between sites with like neighbours, and to about 0.03 electron. In our tests an imbalance of under 0.2 electron followed the gradient poorly.", "Vzz at other sites: Ba1 +0.87, Ba2 −3.26 (with η = 0.97, so of unsure sign), Ag −2.30 (with η = 0.81, so of unsure sign).", "At another element's site that isn't called unsure, a coarser mesh of k-points may change the gradient by up to a quarter, or by 0.04 × 10²¹ V/m² where it is small."]}, "run_times": {"this_property": ["r²SCAN single point with electric field gradients, 2 runs (12 atoms): 14 s (192 k-points) and 18 s (432 k-points) on 16 vCPUs (AMD EPYC).", "r²SCAN single point (12 atoms, 192 k-points): 15 s on 16 vCPUs (AMD EPYC).", "Together these used 13 vCPU-minutes."]}}